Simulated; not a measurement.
{"formula": "W3MoS8", "space_group": "P-6m2", "property": "relaxed structure and formation energy", "method": {"name": "r²SCAN+rVV10", "program": "our DFT code", "known_error": "On layered crystals in our tests, it missed measured formation enthalpies by 0.08 eV per atom and volumes by 1.9% on average. Its competing phases and elements may have used one too. Put on one zero, their energies agreed within 0.13 meV per atom in nine of ten, but about one magnetic run in fifty ended in another state."}, "notes": ["The values with spin–orbit coupling rest on a further run, with no atom moved. All the others leave it out. In our tests on six compounds, our DFT code and VASP differed by 0.01 eV per atom on average in the coupling's effect on the formation energy.", "The hull is built from a list of measured and predicted phases of these elements, in the same method. Most of those were relaxed by a learned potential and then loosely by DFT, which in a few left the potential's cell as it was.", "In our tests the cohesive energies of 22 transition metals missed by 0.4 eV per atom on average, and a compound carries its elements' errors in proportion.", "A label such as W1 counts that element's sites, in the structure's order.", "The formation energy is relative to bcc W, bcc Mo and orthorhombic S₈."], "caution": "Some of these results are doubtful; see the notes after them.", "values": {"formation_energy_eV_per_atom": -0.935, "energy_above_hull_meV_per_atom": 0, "cohesive_energy_eV_per_atom": 5.59, "band_gap_eV": 0.95, "gap_is_direct": false, "least_direct_gap_eV": 1.55, "density_g_per_cm3": 6.91, "volume_Å3_per_atom": 18.11, "magnetic_order": "none", "formation_energy_with_spin_orbit_eV_per_atom": -0.916, "band_gap_with_spin_orbit_eV": 0.93, "least_direct_gap_with_spin_orbit_eV": 1.37, "dimensions_of_bonding": 2, "is_polar": false, "nearest_neighbours_Å": {"Mo–S": 2.4, "W–S": 2.41}, "neighbours": {"W1 and W2": "6 S at 2.41 Å and 6 W at 3.17 Å [WS₆ trigonal prism]", "Mo": "6 S at 2.40 Å and 6 Mo at 3.17 Å [MoS₆ trigonal prism]", "S1, S2 and S3": "3 W at 2.41 Å", "S4": "3 Mo at 2.40 Å"}, "lowest_mixture_of_other_formulas": [{"formula": "WS2", "space_group": "P6_3/mmc", "share_of_atoms": 0.75, "formation_energy_eV_per_atom": -0.916, "structure_is_from": "the Materials Project"}, {"formula": "MoS2", "space_group": "P6_3/mmc", "share_of_atoms": 0.25, "formation_energy_eV_per_atom": -0.991, "structure_is_from": "the Materials Project"}], "energy_above_that_mixture_meV_per_atom": 0}, "measured": ["Measured on Mo0.25W0.75S2 (alloy, P63/mmc): band gap 2.27 eV (1 layer, 300 K, scanning tunnelling spectroscopy).", "Measured on Mo0.25W0.75S2 (alloy, P63/mmc): optical gap 1.9 eV (1 layer, reflectance contrast at room temperature)."], "structure": {"cell": {"a": 3.171, "c": 24.954}, "sites": [["W", "1a", 0, 0, 0], ["W", "2h", "1/3", "2/3", 0.2503], ["Mo", "1b", 0, 0, 0.5], ["S", "2g", 0, 0, 0.1876], ["S", "2g", 0, 0, 0.3129], ["S", "2h", "1/3", "2/3", 0.0626], ["S", "2h", "1/3", "2/3", 0.4376]], "relaxed_in": "r²SCAN+rVV10", "before_relaxation": {"source": "a calculated one from the Alexandria database", "space_group": "P3m1", "cell": {"a": 3.19, "c": 28.723}, "sites": [["W", "1a", 0, 0, 0], ["W", "1a", 0, 0, 0.4812], ["W", "1b", "1/3", "2/3", 0.2392], ["Mo", "1b", "1/3", "2/3", 0.7587], ["S", "1a", 0, 0, 0.1844], ["S", "1a", 0, 0, 0.2939], ["S", "1a", 0, 0, 0.7042], ["S", "1a", 0, 0, 0.8132], ["S", "1b", "1/3", "2/3", 0.0547], ["S", "1b", "1/3", "2/3", 0.4265], ["S", "1b", "1/3", "2/3", 0.536], ["S", "1b", "1/3", "2/3", 0.9453]]}}, "notes_on_the_results": {"notes": ["DFT reaches this structure both by itself and after a learned potential has taken the relaxation's first steps. No distortion of lower symmetry was looked for, except any that an order of spins or orbitals brings, so the crystal may be unstable against one.", "The crystal's relaxation began in space group P3m1 with 12 atoms in the primitive cell, and ended within 0.03 Å of the higher symmetry of space group P-6m2.", "Through its 6 S, each W shares edges with 6 W. Through its 6 S, Mo shares edges with 6 Mo.", "The strongest bonds, judged by their lengths, form layers, and the shortest contact between those is S–S at 3.61 Å.", "Another structure of this formula, one from the Materials Project in space group P3m1, lies 17 meV per atom above the crystal.", "No moments survive from a start with parallel spins.", "The band gap is indirect, from Γ to K. The least direct gap lies at K.", "At its size, the gap in r²SCAN+rVV10 is typically 20 to 40% too narrow, by our tests, and can be under half the real one."]}, "run_times": {"relaxation_and_ground_state": ["The learned potential PET-MAD, first guess at the structure, which DFT may not use (12 atoms): 12 s on 4 vCPUs (Intel Xeon).", "Our DFT code, r²SCAN+rVV10 single point, 3 runs (12 atoms): from 6 s (64 k-points) to 8 s (49 k-points, spin-polarised) on 4 vCPUs (AMD EPYC), summing to 22 s.", "Our DFT code, r²SCAN+rVV10 relaxation, 4 runs (12 atoms): from 5 s (49 k-points, 2 steps) to 17 s (36 k-points, 6 steps) on 4 vCPUs (AMD EPYC), summing to 44 s.", "Our DFT code, r²SCAN+rVV10 relaxation (12 atoms, 288 k-points, 2 steps): 8 s on 16 vCPUs (AMD EPYC).", "Our DFT code, r²SCAN+rVV10 single point with band energies (12 atoms, 200 k-points, bands at 91 k-points): 9 s on 16 vCPUs (AMD EPYC).", "Our DFT code, r²SCAN+rVV10 single point with band energies (12 atoms, 200 k-points, bands at 13 k-points): 12 s on 4 vCPUs (AMD EPYC).", "Our DFT code, r²SCAN+rVV10+SOC single point with band energies (12 atoms, 64 k-points, bands at 9 k-points): 11 s on 16 vCPUs (AMD EPYC).", "Together these used 13 vCPU-minutes."]}}